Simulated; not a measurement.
{"formula": "Li2PbSiS4", "space_group": "I-42m", "property": "refractive index and optical absorption", "method": {"name": "r²SCAN with spin–orbit coupling, by independent particles, with the shift that would give HSE06's gap without the coupling, and without excitons, local fields or phonons", "program": "dft", "known_error": "In our tests it missed 15 measured gaps of compounds of Tl, Pb or Bi by 0.4 eV on average, mostly too low, and eight refractive indices were 4% too high."}, "notes": ["Each transition is smeared by 0.1 eV, which limits how well an onset is placed.", "The remaining notes are on the crystal's structure and ground state.", "The gap in r²SCAN is typically 20 to 30% too narrow, by our tests.", "With spin–orbit coupling a gap in r²SCAN is usually too narrow, so it needn't be nearer the real one than the gap without."], "values": {"refractive_index_at_long_wavelengths": 2.59, "electronic_permittivity": 6.69, "refractive_index_at_589_nm": 2.96, "refractive_index_at_589_nm_by_polarisation": {"across c": 2.99, "along c": 2.9}, "birefringence_at_long_wavelengths": 0.008, "birefringence_at_589_nm": 0.087, "abbe_number": null, "onset_of_direct_absorption_at_1_per_μm_eV": 2.23, "onset_above_band_gap_eV": 0.08, "onset_of_direct_absorption_at_10_per_μm_eV": 2.7, "direct_absorption_at_589_nm_per_μm": 0, "efficiency_of_an_ideal_solar_cell_0.5_μm_thick_by_direct_absorption_percent": 16.9}, "structure": {"cell": {"a": 6.466, "c": 7.804}, "sites": [["Li", "4d", 0, 0.5, 0.25], ["Pb", "2a", 0, 0, 0], ["Si", "2b", 0, 0, 0.5], ["S", "8i", 0.1906, 0.1906, 0.3432]], "relaxed_in": "r²SCAN", "starting_structure": "a calculated one, made by putting other elements into a structure from the Materials Project or the Crystallography Open Database and relaxing it with the learned potential PET-OMat"}, "ground_state": {"method": "r²SCAN", "program": "dft", "energy_above_hull_meV_per_atom": 0, "magnetic_order": "none"}, "notes_on_the_results": {"notes": ["Every transition is moved up by 0.40 eV, which without the coupling would make the least direct gap 3.10 eV, as in HSE06. The coupling narrows r²SCAN's least direct gap by 0.87 eV, to 1.83 eV, which the shift makes 2.23 eV. It narrows r²SCAN's band gap by 0.91 eV, and the same change turns the 3.05 eV in HSE06 into 2.15 eV.", "Some polarisation reaches 1 per μm at 2.23 eV, and at 2.36 eV all of them do, a spread of 0.13 eV. By axis, it is first reached at 2.23 eV across c and 2.36 eV along c.", "Up to 9 eV, the mean ε₂, smoothed by 0.1 eV, has peaks of 7.1 at 3.7 eV, 6.3 at 6.0 eV and 7.6 at 7.7 eV.", "The mean index rises by 0.3137 from 656 to 486 nm, for an Abbe number of 6.3, which doesn't count, since the crystal absorbs at or near those wavelengths.", "Sunlight (AM1.5G) offers 11.6 mA/cm² above the band gap of 2.15 eV, of which a film 500 nm thick on a mirror, with no reflection at its front, absorbs 10.0 by direct transitions. With only the radiative loss of a perfect absorber with that gap, a film's efficiency would be 16.9%.", "Without the coupling, by the same functional and shift, absorption would reach 1 per μm at 3.10 eV, which is 0.05 eV above its band gap of 3.05 eV; the index at 589 nm would be 2.71; the Abbe number would be 8.9; a film's efficiency would be 3.4%."]}, "run_times": {"this_property": ["r²SCAN single point, 2 runs (8 atoms): 6 s (75 k-points) and 12 s (6×6×6 k-mesh) on 4 vCPUs (Intel Xeon).", "HSE06 single point with band energies (8 atoms, 75 k-points, bands at 5 k-points): 12 s on 16 vCPUs (AMD EPYC).", "r²SCAN+SOC single point with band energies (8 atoms, 75 k-points, with a search for the band edges over many further k-points): 5 s on 16 vCPUs (AMD EPYC).", "r²SCAN+SOC single point with independent-particle optics (8 atoms, 5×5×5 k-mesh, 25×25×25 k-mesh for the optics, 112 bands): 9.5 min on 16 vCPUs (Intel Xeon).", "r²SCAN single point with independent-particle optics (8 atoms, 5×5×5 k-mesh, 25×25×25 k-mesh for the optics, 56 bands): 79 s on 16 vCPUs (Intel Xeon).", "r²SCAN single point with independent-particle optics (8 atoms, 5×5×5 k-mesh, 56 bands, k·p interpolation between the k-points): 37 s on 4 vCPUs (Intel Xeon).", "Together these used 3.0 vCPU-hours."]}}